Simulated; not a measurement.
{"formula": "CaNi6As4", "space_group": "P-6m2", "property": "relaxed structure and formation energy", "method": {"name": "r²SCAN", "program": "dft", "known_error": "On compounds other than oxides and halides in our tests, it missed measured formation enthalpies by 0.06 eV per atom and volumes by 1.6% on average. Its competing phases and elements may have used any of our builds. Put on one zero, their energies agreed within 0.13 meV per atom in nine of ten, but about one magnetic run in fifty ended in another state."}, "notes": ["A learned potential took the relaxation's first steps, and DFT finished it. No distortion of lower symmetry was looked for, except any that an order of spins or orbitals brings, so the crystal may be unstable against one.", "The hull is built from a list of measured and predicted phases of these elements, in the same method. Most of those were relaxed by a learned potential and then loosely by DFT, which in a few left the potential's cell as it was.", "In our tests the cohesive energies of 22 transition metals missed by 0.4 eV per atom on average, and a compound carries its elements' errors in proportion.", "The states at the Fermi level are averaged over about 0.1 eV.", "A label such as Ni1 counts that element's sites, in the structure's order.", "The formation energy is relative to fcc Ca, ferromagnetic fcc Ni and black As (not its usual form).", "Our list of phases has no other structure of this formula, so none was compared."], "structure": {"cell": {"a": 6.839, "c": 3.713}, "sites": [["Ca", "1a", 0, 0, 0], ["Ni", "3j", 0.5395, 0.4605, 0], ["Ni", "3k", 0.205, 0.795, 0.5], ["As", "1c", "1/3", "2/3", 0], ["As", "3k", 0.8137, 0.1863, 0.5]], "relaxed_in": "r²SCAN", "before_relaxation": {"source": "a calculated one from the Alexandria database", "space_group": "P-6m2", "cell": {"a": 6.898, "c": 3.753}, "sites": [["Ca", "1a", 0, 0, 0], ["Ni", "3j", 0.5387, 0.4613, 0], ["Ni", "3k", 0.2047, 0.7953, 0.5], ["As", "1c", "1/3", "2/3", 0], ["As", "3k", 0.8131, 0.1869, 0.5]]}}, "values": {"formation_energy_eV_per_atom": -0.435, "energy_above_hull_meV_per_atom": 61, "cohesive_energy_eV_per_atom": 4.21, "band_gap_eV": 0.0, "states_at_fermi_level_per_eV_per_atom": 0.51, "unenhanced_sommerfeld_coefficient_mJ_per_K2_per_mol_of_atoms": 1.2, "density_g_per_cm3": 7.64, "volume_Å3_per_atom": 13.67, "magnetic_order": "none", "dimensions_of_bonding": 3, "is_polar": false, "nearest_neighbours_Å": {"Ni–As": 2.33, "Ca–As": 2.88}, "neighbours": {"Ca": "6 As at 2.88 Å [CaAs₆ trigonal prism]", "Ni1": "5 As (1 at 2.44 and 4 at 2.47 Å) and 6 Ni (2 at 2.61 and 4 at 2.83 Å)", "Ni2": "4 As (2 at 2.33 and 2 at 2.40 Å) and 6 Ni (2 at 2.63 and 4 at 2.83 Å) [NiAs₄ tetrahedron, angles 101 to 111°]", "As1": "9 Ni (6 at 2.40 and 3 at 2.44 Å)", "As2": "6 Ni (2 at 2.33 and 4 at 2.47 Å) and 2 Ca at 2.88 Å"}, "shortest_distances_of_other_pairs_Å": {"Ca–Ni": 3.06, "Ca–Ca": 3.71}, "lowest_mixture_of_other_formulas": [{"formula": "CaNi5As3", "space_group": "Cmcm", "share_of_atoms": 0.629, "formation_energy_eV_per_atom": -0.536, "structure_is_by_analogy": true}, {"formula": "Ni11As8", "space_group": "P4_12_12", "share_of_atoms": 0.266, "formation_energy_eV_per_atom": -0.309, "structure_is_from": "the Materials Project"}, {"formula": "CaNi2As2", "space_group": "I4/mmm", "share_of_atoms": 0.105, "formation_energy_eV_per_atom": -0.726, "structure_is_from": "the Materials Project"}], "energy_above_that_mixture_meV_per_atom": 61}, "notes_on_the_results": {"notes": ["Through its 6 As, Ca shares faces with 2 Ca, edges with 12 Ni, and corners with 12 Ni. Through its 5 As, Ni1 shares edges with 2 Ca and 8 Ni, and corners with 4 Ca and 12 Ni (Ni–As–Ni 120 to 133°). Through its 4 As, Ni2 shares edges with 2 Ca and 6 Ni, and corners with 14 Ni (Ni–As–Ni 101 to 143°).", "The relaxed crystal is itself among the listed phases, one from Alexandria.", "No lower state came from starting with parallel spins."]}, "run_times": {"relaxation_and_ground_state": ["The learned potential PET-OMat, first guess at the structure, which DFT may not use (11 atoms): 10 s on 4 vCPUs (AMD EPYC).", "r²SCAN single point, 5 runs (11 atoms): from 14 s (250 k-points, light settings) to 29 s (832 k-points) on 4 vCPUs (AMD EPYC), summing to 1.8 min.", "r²SCAN relaxation, 2 runs (11 atoms): 19 s (832 k-points, 4 steps) and 20 s (360 k-points, 6 steps) on 16 vCPUs (AMD EPYC).", "r²SCAN single point with band energies (11 atoms, 396 k-points, bands at 148 k-points): 17 s on 16 vCPUs (AMD EPYC).", "Together these used 23 vCPU-minutes."]}}